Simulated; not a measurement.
{"formula": "CuZnSb", "space_group": "F-43m", "property": "plasma frequency and Fermi velocity", "method": {"name": "r²SCAN", "program": "The DFT code and BoltzTraP2 26.3.1", "known_error": "In our tests on 28 metals, its plasma frequencies missed the measured ones by 13% in the median and were mostly too high, most of all in the magnets Fe and FeSn, at 1.7 and 2.6 times the measured."}, "notes": ["BoltzTraP2 interpolated the bands from 120 irreducible k-points. The sums over the Fermi surface are at 300 K, without spin–orbit coupling. The plasma frequency is Drude's, unscreened. All electrons are taken to have one mean free path λ, which isn't calculated. Correlations that make electrons heavier are left out."], "values": {"plasma_frequency_eV": 5.95, "rms_fermi_velocity_1e5_m_per_s": 9.95, "resistivity_times_mean_free_path_1e-16_ohm_m2": 14.2}, "structure": {"cell": {"a": 6.054}, "sites": [["Cu", "4a", 0, 0, 0], ["Zn", "4c", 0.25, 0.25, 0.25], ["Sb", "4d", 0.75, 0.75, 0.75]], "relaxed_in": "r²SCAN", "starting_structure": "a calculated one from the Alexandria database"}, "ground_state": {"method": "r²SCAN", "program": "dft", "energy_above_hull_meV_per_atom": 61, "magnetic_order": "none"}, "notes_on_the_results": {"notes": ["On their own k-mesh, these sums have 0.25 states per eV and atom at the Fermi level."]}, "run_times": {"this_property": ["r²SCAN single point with band energies, 3 runs (3 atoms, 9×9×9 k-mesh): from 11 s (bands at 56 k-points) to 39 s (bands at 320 k-points) on 4 vCPUs (Intel Xeon), summing to 64 s.", "BoltzTraP2, band interpolation and Boltzmann transport, 2 runs (3 atoms, 4 bands): 10 s (56 irreducible k-points) and 13 s (120 irreducible k-points) on 4 vCPUs (AMD EPYC).", "Together these used 5.8 vCPU-minutes."]}}